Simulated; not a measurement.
{"formula": "Ca4Bi6O13", "space_group": "Amm2", "property": "Seebeck coefficient against doping and temperature", "of": {"carriers": "electrons"}, "method": {"name": "Boltzmann equation at a constant relaxation time, on r²SCAN's bands with spin–orbit coupling", "program": "The DFT code and BoltzTraP2 26.3.1", "known_error": "In our only tests with gaps over 1 eV in r²SCAN, on three oxides and TiCoSb, whose gaps reach 2.2 eV, it fell short of all 14 measured coefficients, typically by a third. Our checks add no k-points between the lines that a note describes, so a value can occasionally be off by several times what they show, above all where many bands cross near an edge, as in a supercell."}, "notes": ["Each mass is that of one parabolic band with as many electrons and the same conductivity or Seebeck coefficient.", "While one sign of carrier conducts, the coefficient depends on how the relaxation time changes with energy, and not on its length. The second set of values has scattering in proportion to the density of states, which in doped crystals missed measurements by more, nearly always falling short, and sometimes had the wrong sign.", "The highest power factor is sought among the dopings of 10¹⁷ to 10²¹ per cm³ that give the coefficient the carriers' own sign, and leave the Fermi level within 0.5 eV of the gap.", "Doping only moves the Fermi level in the static crystal's bands, which is crude at 10²¹ per cm³. Phonon drag and polarons are left out, and whether the crystal can be so doped or so heated isn't calculated.", "The remaining notes are on the crystal's structure and ground state.", "With spin–orbit coupling a gap in r²SCAN is usually too narrow, so it needn't be nearer the real one than the gap without."], "caution": "Some of these results are doubtful; see the notes after them.", "structure": {"cell": {"a": 7.229, "b": 17.476, "c": 5.935}, "sites": [["Ca", "8f", 0.2469, 0.2147, 0], ["Bi", "4c", 0.2722, 0, 0.0705], ["Bi", "4d", 0, 0.1118, 0.5495], ["Bi", "4e", 0.5, 0.1137, 0.5578], ["O", "2a", 0, 0, 0.1677], ["O", "4d", 0, 0.217, 0.7157], ["O", "4e", 0.5, 0.2203, 0.7059], ["O", "8f", 0.2432, 0.1536, 0.3559], ["O", "8f", 0.267, 0.0895, 0.84]], "relaxed_in": "r²SCAN", "starting_structure": "a calculated one from the Alexandria database"}, "values": {"net_doping_per_cm3": [1e+18, 1e+19, 1e+20, 1e+21], "seebeck_coefficient_microvolt_per_K": {"300 K": [-542, -343, -146, -22], "600 K": [-604, -406, -209, -40], "900 K": [-640, -442, -244, -58]}, "seebeck_coefficient_with_scattering_by_density_of_states_microvolt_per_K": {"300 K": [-525, -327, -131, -40], "600 K": [-582, -383, -186, -46], "900 K": [-619, -421, -224, -50]}, "seebeck_coefficient_by_axis_microvolt_per_K": {"a": {"300 K": [-545, -347, -148, -23], "600 K": [-607, -409, -212, -41], "900 K": [-643, -445, -247, -58]}, "b": {"300 K": [null, null, null, -41], "600 K": [null, null, null, -262], "900 K": [null, null, null, -310]}, "c": {"300 K": [-512, -314, -122, 37], "600 K": [-565, -366, -166, 33], "900 K": [-590, -391, -191, 4]}}, "conductivity_over_relaxation_time_1e18_per_ohm_m_s": {"300 K": [0.056, 0.57, 6.0, 47], "600 K": [0.057, 0.57, 5.7, 45], "900 K": [0.054, 0.54, 5.4, 42]}, "conductivity_over_relaxation_time_by_axis_1e18_per_ohm_m_s": {"a": {"300 K": [0.15, 1.5, 16, 140], "600 K": [0.16, 1.6, 16, 130], "900 K": [0.15, 1.5, 15, 120]}, "b": {"300 K": [null, null, null, 0.085], "600 K": [null, null, null, 0.17], "900 K": [null, null, null, 0.44]}, "c": {"300 K": [0.016, 0.16, 1.4, 2.8], "600 K": [0.012, 0.12, 1.1, 2.8], "900 K": [0.0095, 0.094, 0.86, 2.8]}}, "fermi_level_above_the_conduction_band_bottom_eV": {"300 K": [-0.1, -0.04, 0.04, 0.28], "600 K": [-0.25, -0.13, 0.01, 0.29], "900 K": [-0.41, -0.23, -0.04, 0.28]}, "conductivity_mass_in_electron_masses": {"300 K": [0.5, 0.5, 0.47, 0.59], "600 K": [0.49, 0.49, 0.49, 0.63], "900 K": [0.52, 0.52, 0.53, 0.67]}, "seebeck_mass_in_electron_masses": {"300 K": [1.5, 1.4, 1.3, 0.73], "600 K": [1.2, 1.2, 1.1, 0.67], "900 K": [1.0, 1.0, 1.0, 0.65]}, "highest_power_factor_over_relaxation_time_1e10_W_per_m_K2_s": {"300 K": 13, "600 K": 26, "900 K": 36}, "doping_at_that_power_factor_per_cm3": {"300 K": 8e+19, "600 K": 2e+20, "900 K": 2e+20}, "seebeck_coefficient_at_that_power_factor_microvolt_per_K": {"300 K": -162, "600 K": -168, "900 K": -173}, "gap_of_these_bands_eV": 2.15}, "ground_state": {"method": "r²SCAN", "program": "dft", "energy_above_hull_meV_per_atom": 4, "magnetic_order": "none"}, "notes_on_the_results": {"notes": ["The bands have a gap of 2.15 eV, against a gap of 2.27 eV without spin–orbit coupling.", "Within 0.3 eV of their bottom, the conduction bands have minima at Γ (one valley).", "The sums count the calculated bands' states within 1.2 eV of the band edges, with BoltzTraP2's limit on the Fermi function's argument (fd._FD_XMAX) set to 60. For the second set, our script finds the mean squared velocity at each energy in bins of 0.005 meV, on up to eight randomly shifted k-meshes.", "BoltzTraP2 interpolated the bands from 477 k-points that symmetry leaves distinct, and misses further points near the edges by about 2 meV. The crystal's lattice planes lie up to 8.7 Å apart, so each k-point near a band edge was put on a line of 16 across the zone, at right angles to those planes. As a check, the sums were repeated with lines of half as many, and with a Fourier series that is smoother from one line to the next, each time with other random shifts. That changes the given tables of Seebeck coefficients and conductivities by 5% or less, with a coefficient's size taken as at least 86 μV/K and at most 500. Any that it changes by over 5%, or doesn't give, is null, as is an axis's coefficient wherever its conductivity is. So is any mass or power factor that rests on one, or itself changes by over 10%, or whose best doping isn't settled.", "The values without an axis are for grains of all orientations side by side. It can conduct under 5% as well along b and along c as it does at best, so the coefficient there is of little use.", "The remaining notes are on the crystal's structure and ground state.", "Without spin–orbit coupling, a wide gap in r²SCAN of an oxide of Bi is typically within about 10% of the measured edge of absorption."]}, "run_times": {"this_property": ["r²SCAN+SOC single point with band energies, 5 runs (23 atoms, 24 k-points): from 39 s (bands at 18 k-points) to 2.3 min (bands at 107 k-points) on 16 vCPUs (AMD EPYC), summing to 7.3 min.", "r²SCAN+SOC single point with band energies (23 atoms, 24 k-points, bands at 172 k-points): 3.5 min on 16 vCPUs (Intel Xeon).", "BoltzTraP2, band interpolation and Boltzmann transport, 3 runs (23 atoms, 20 bands): from 18 s to 41 s (both of those: 477 irreducible k-points) on 4 vCPUs (AMD EPYC), summing to 89 s.", "BoltzTraP2, band interpolation and search for valleys (23 atoms, 20 bands, 311 irreducible k-points): 8 s on 4 vCPUs (Intel Xeon).", "Together these used 3.0 vCPU-hours."]}}